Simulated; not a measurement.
{"formula": "Y0.35In0.65TaO4", "space_group": "P2/c", "property": "random alloy", "of": {"alloy": "Y1-xInxTaO4", "x": 0.65}, "method": {"name": "r²SCAN on a special quasirandom cell of 120 atoms, at 0 K and without the entropy of mixing; the gap is HSE06's without spin–orbit coupling, self-consistent on one k-point, plus what a dense mesh adds in the end members, and with degenerate band edges averaged", "program": "The DFT code, and icet 4.0 for the arrangement"}, "notes": ["A point with no name holds a band edge of an end member, and in the alloy may lie on a valley's slope.", "The gap with spin–orbit coupling is HSE06's, less the 0.02 eV that the coupling takes from the end members' gaps in r²SCAN, in proportion.", "In our tests two codes' mixing energies differed by up to 1.3 meV per atom, which here would be 0.03 eV in the interaction parameter.", "The distances are means over each shared site's 6 nearest atoms.", "Coordinates of k are in the reciprocal axes of the conventional cell."], "structure": {"cell": {"a": 4.942, "b": 5.765, "c": 5.196, "beta": 92.5}, "sites": [[{"Y": 0.35, "In": 0.65}, "2e", 0, 0.19, 0.25], ["Ta", "2f", 0.5, 0.6772, 0.25], ["O", "4g", 0.2421, 0.116, 0.602], ["O", "4g", 0.2863, 0.4024, 1.0527]], "relaxed_in": "r²SCAN", "starting_structure": "one between the relaxed YTaO4 and InTaO4, both begun in the structure of YTaO4, which is a measured one from the Crystallography Open Database"}, "values": {"band_gap_eV": 5.42, "band_gap_with_spin_orbit_eV": 5.4, "gap_type": "indirect", "valence_top_at": "near k = (0.33, 0, −0.26)", "conduction_bottom_at": "near k = (0.13, 0, 0.45)", "least_direct_gap_eV": 5.66, "gaps_to_the_conduction_edge_at_other_points_eV": {"Γ": 5.63, "zone-boundary point k = (0, 0.5, 0)": 5.64, "near k = (0.28, 0.37, −0.37)": 5.81, "near k = (0.28, 0.48, −0.26)": 5.81, "near k = (0.27, 0.29, 0.29)": 6.05, "near k = (0.34, 0.5, 0.36)": 6.2}, "bowing_at_this_x_eV": null, "end_members_gaps_in_this_structure_eV": {"YTaO4": 5.7}, "mixing_energy_meV_per_atom": 12.9, "interaction_parameter_eV_per_shared_site": 0.34, "formation_energy_eV_per_atom": -2.945, "density_g_per_cm3": 7.87, "volume_Å3_per_atom": 12.33, "volume_above_vegards_law_percent": 1.3, "mean_nearest_neighbour_distances_Å": {"Y–O": 2.27, "In–O": 2.18}}, "ground_state": {"method": "r²SCAN", "program": "dft", "energy_above_hull_meV_per_atom": 13}, "notes_on_the_results": {"notes": ["The bowing has no value, since the end members' structures differ too much. Taken as they stand, the gaps would give 1.46 eV.", "That figure is of the gap from near k = (0.33, 0, −0.26) to near k = (0.13, 0, 0.45), which is 6.56 eV in YTaO4 and 5.32 in InTaO4.", "In the form that it relaxes to, InTaO4 has a gap of 5.32 eV.", "InTaO4 keeps this space group, but differs much from YTaO4 in its atoms' places or its cell's shape, and the mixing energy and Vegard's law are taken from that form.", "The structure is the supercell's average, in YTaO4's symmetry, and the atoms lie up to 0.21 Å from its sites. A learned potential took the relaxation's first steps, and DFT finished it.", "The formation energy is relative to tetragonal In, hcp Y (ferromagnetic in r²SCAN, unlike the real metal; the moments lower that metal by about 40 meV per Y atom), bcc Ta and O₂ molecules."], "on_the_method": {"known_error": "In our tests on 35 oxides of early transition metals to which it gave over 4 eV, HSE06's gap was always wider than the measured one, mostly an edge of absorption, by 1.0 eV on average."}}, "run_times": {"this_property": ["r²SCAN single point, 8 runs (12 atoms): from 6 s (48 k-points) to 18 s (256 k-points) on 4 vCPUs, summing to 1.7 min.", "r²SCAN relaxation, 4 runs (12 atoms): from 8 s (48 k-points, 2 steps) to 18 s (72 k-points, 6 steps) on 4 vCPUs, summing to 57 s.", "r²SCAN relaxation (120 atoms, 2×2×2 k-mesh, 5 steps): 82 s on 16 vCPUs (AMD EPYC).", "r²SCAN single point with band energies, 3 runs: from 7 s (12 atoms, 72 k-points, bands at 149 k-points) to 62 s (120 atoms, 1 k-point, bands at 13 k-points) on 16 vCPUs (AMD EPYC), summing to 77 s.", "r²SCAN single point with band energies, 7 runs (12 atoms): from 7 s (72 k-points, bands at 15 k-points) to 10 s (72 k-points, bands at 39 k-points) on 4 vCPUs (AMD EPYC), summing to 56 s.", "r²SCAN+SOC single point with band energies (12 atoms, 48 k-points, bands at 16 k-points): 7 s on 16 vCPUs (AMD EPYC).", "r²SCAN+SOC single point with band energies, 2 runs (12 atoms, 10 k-points, bands at 9 k-points): 14 to 15 s each on 4 vCPUs (AMD EPYC).", "The learned potential PET-MAD, first guess at the structure, which DFT may not use (12 atoms): 13 s on 4 vCPUs (Intel Xeon).", "The learned potential PET-MAD, relaxations of the shaken end members, with the choice of their supercell (120 atoms): 30 s on 4 vCPUs (Intel Xeon).", "HSE06 single point with band energies, 4 runs (12 atoms, bands at 9 k-points): from 12 s (40 k-points) to 24 s (10 k-points) on 16 vCPUs (AMD EPYC), summing to 72 s.", "icet and the learned potential PET-MAD, search for a special quasirandom structure, and its relaxation to start DFT from (120 atoms): 56 s on 4 vCPUs (Intel Xeon).", "HSE06 single point with unfolded bands (120 atoms, 1 k-point, bands at 9 k-points): 75 min on 16 vCPUs (AMD EPYC).", "Together these used 22 vCPU-hours.", "Of these, the runs added for a random alloy's supercell (methods run: r²SCAN, a learned potential, HSE06, r²SCAN+SOC) used 22 vCPU-hours.", "A calculation may also rest on runs that weren't added for it.", "Its runs, timed or not, include those on its pure end members."]}}